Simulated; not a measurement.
{"material": "amorphous SiO₂/largely crystalline HfO₂ with an oxide layer of 75% Nb and 25% Te", "family": "dipole layers between amorphous silica and largely crystalline hafnia", "design": {"dopant": "Te", "codopant": "Nb", "share": 75}, "added_cations_1e14_per_cm2": {"Nb": 5.44, "Te": 1.81}, "method": "Learned potentials made this structure. NEP89 quenched the two films, and PET-MAD relaxed them, and then, with every mass set to 25 u, melted the middle of the stack at 5000 K, held it at 3200 K for 4.5 ps, cooled it to 1400 K in 9 ps and then to 100 K, and relaxed it. r²SCAN at 500 eV (PAW, Γ point, dipole correction) then relaxed it for up to 12 steps, towards 0.12 eV/Å. Atoms tagged 0 stayed where the potentials put them, and those tagged 2 moved as one body. The undoped stacks' and crystalline oxides' values were calculated beforehand in the DFT code, with the same PAW files. A threshold shift is the vacuum step of a blank, which is the same stack with a layer of HfO₂, less this stack's.", "check_against_measurements": "This method missed its check: for six elements, differences between mean shifts were 0.32 V off, where 0.25 was allowed and predicting no change gives 0.44. That supports a large change's direction, and not its size. The other quantities are unchecked. No measured shift was compared for Nb. No measured shift was compared for Te.", "limits": "There is no silicon channel, gate metal or fixed charge, and the layer was put at the interface by hand. The potentials have no explicit long-range electrostatics. PET-MAD's energies favour large dipoles more than r²SCAN's do, so it probably exaggerates differences between layers. The slab's free faces can set its gap. The melt's height is fixed by an assumed volume for each oxide, which the added thickness mostly repeats.", "note": "This is one small glass. Its step scatters from glass to glass by 0.6 to 1.2 V, depending on the layer, so only the mean of many is a prediction. A state's shares are as the DFT code divides it among the atoms, and another division would give other shares.", "zero_of_the_shifts": "The blank only adds HfO₂ to HfO₂, which should shift nothing, yet its vacuum step lies 0.26 ± 0.05 V from that of the stack with no layer, for an unknown cause. So the zero of these shifts is unsure by about that much, and those from the blank were mostly more negative than the measured ones.", "threshold_shift_of_all_cells_V": {"mean": -0.487, "standard_error": 0.064, "cells": 126, "mean_from_the_stack_with_no_layer": -0.21}, "r2SCAN": {"vacuum_step_hafnia_less_silica_eV": -1.557, "slab_gap_eV": 3.186, "highest_filled_state_shares": {"O": 0.96, "Si": 0.0, "Hf": 0.04, "Nb": 0.0, "Te": 0.0}, "lowest_empty_state_shares": {"O": 0.29, "Si": 0.0, "Hf": 0.02, "Nb": 0.67, "Te": 0.01}, "threshold_shift_V": -0.442, "largest_force_left_eV_per_angstrom": 0.094, "dopants": {"Nb": {"effective_coordination_number": 4.54, "oxygen_bond_angstrom": 1.919, "share_of_its_oxygens_on_Si": 0.04, "share_of_its_oxygens_on_Hf": 0.71}, "Te": {"effective_coordination_number": 3.04, "oxygen_bond_angstrom": 1.899, "share_of_its_oxygens_on_Si": 0.17, "share_of_its_oxygens_on_Hf": 0.5}}, "Si_O_Si_bridges": 45, "oxygens_on_one_Si": 6, "O_O_bonds": 0}, "HSE06_on_that_structure": {"vacuum_step_hafnia_less_silica_eV": -1.66, "slab_gap_eV": 4.263}, "structure_from_the_learned_potentials": {"cell_angstrom": [10.5, 10.5, 30.0], "elements": "O O O O Si O O Si O O O Si O O Si O O Si O O O O O O O O O O Si O Si O Si O O Si O Si O O O O Si O Si O O Si O O Si Si Si O O Si O O O O O Si Si O Si Si O Si Si Si O O O O O O O O O O O Hf Hf O Hf Hf O O O O O O O O O O O O O Hf O Hf O Hf O O O Hf O O O O Hf O O O O O Hf O Hf O Hf Hf Hf Hf Hf Hf Hf Hf O O O Hf Hf O O Hf O O O Hf O Hf Nb O Nb O O Nb O O O O O O Te O Nb Te O Nb O O O O O Nb O O O", "tags": "101111010100111100110011010010011000100010010101010101110000000101001001112111112221212111222121222222121211122211112212112111112122122222221112111111111111111111111111111", "positions_angstrom": [[0.881, 1.874, 9.996], [8.316, 8.392, 5.503], [5.064, 3.989, 11.775], [1.408, 10.424, 12.344], [1.41, 3.848, 13.006], [8.419, 4.758, 12.583], [6.318, 6.711, 5.325], [3.992, 2.72, 11.753], [1.421, 1.264, 5.579], [6.626, 0.608, 10.215], [6.534, 1.057, 6.004], [5.37, 5.598, 6.016], [4.569, 9.47, 10.443], [4.35, 5.034, 9.562], [8.746, 8.636, 11.394], [0.127, 3.148, 12.258], [9.181, 1.003, 5.645], [1.27, 0.757, 8.876], [8.155, 9.88, 12.193], [8.937, 1.516, 11.157], [0.269, 9.429, 5.78], [5.67, 9.144, 5.812], [8.249, 7.326, 12.225], [3.409, 7.476, 9.15], [2.613, 5.385, 7.62], [6.736, 5.628, 10.751], [7.86, 4.992, 8.181], [8.038, 2.604, 7.362], [5.155, 5.367, 10.92], [3.978, 0.631, 5.78], [2.709, 4.539, 6.236], [9.219, 6.052, 10.245], [3.8, 8.04, 10.628], [3.137, 3.019, 6.533], [5.168, 0.045, 8.077], [8.206, 8.943, 8.404], [1.49, 9.887, 9.673], [0.126, 0.5, 6.162], [1.202, 4.577, 5.643], [2.591, 0.856, 7.949], [2.585, 3.59, 11.882], [9.595, 8.329, 7.825], [6.825, 8.054, 6.086], [4.599, 6.837, 11.415], [2.78, 1.459, 6.448], [4.249, 1.67, 10.435], [8.992, 4.563, 5.841], [8.145, 5.91, 11.451], [10.44, 6.802, 5.851], [6.681, 1.321, 12.729], [10.389, 5.257, 6.324], [1.252, 9.338, 11.179], [3.793, 6.082, 8.46], [10.306, 8.645, 11.104], [9.452, 3.599, 9.851], [7.566, 0.757, 11.536], [3.939, 5.173, 5.348], [8.042, 10.459, 7.838], [7.034, 8.044, 7.715], [0.086, 0.824, 7.775], [4.993, 6.322, 7.417], [9.786, 8.22, 6.21], [7.77, 4.099, 6.831], [8.015, 8.715, 9.957], [9.235, 4.966, 9.05], [5.086, 0.367, 9.737], [6.305, 4.276, 6.173], [5.329, 0.082, 6.454], [10.142, 2.53, 10.828], [7.97, 1.132, 6.726], [10.423, 5.112, 7.958], [2.43, 8.242, 11.45], [6.863, 9.662, 14.662], [9.7, 6.935, 20.987], [5.673, 6.966, 24.621], [4.392, 6.953, 21.024], [8.899, 0.188, 16.477], [6.59, 7.253, 16.251], [9.719, 10.435, 21.065], [4.975, 2.08, 18.656], [8.435, 1.715, 22.859], [1.715, 8.712, 24.247], [4.302, 10.463, 23.148], [2.289, 1.909, 19.734], [9.549, 3.465, 23.148], [10.258, 4.444, 16.95], [5.714, 5.21, 22.665], [4.451, 10.495, 21.015], [4.119, 1.876, 13.112], [1.066, 8.745, 18.279], [8.115, 6.961, 24.673], [2.863, 10.462, 24.672], [3.186, 5.213, 22.86], [5.698, 1.482, 15.778], [0.422, 6.965, 24.619], [0.632, 0.582, 14.895], [5.673, 3.462, 24.623], [0.465, 8.711, 22.662], [2.863, 3.462, 24.675], [1.715, 5.212, 24.247], [8.114, 10.462, 24.672], [6.967, 8.712, 24.249], [3.609, 2.858, 16.732], [1.715, 1.71, 24.248], [10.152, 2.585, 15.962], [0.463, 5.213, 22.661], [1.694, 10.038, 20.637], [1.872, 2.047, 16.003], [9.259, 7.944, 15.478], [3.186, 1.714, 22.859], [8.437, 8.712, 22.858], [8.435, 5.214, 22.857], [0.152, 8.667, 20.397], [0.979, 5.37, 13.552], [9.204, 5.284, 15.264], [0.837, 5.941, 16.452], [8.114, 3.464, 24.675], [5.713, 1.704, 22.665], [5.335, 0.593, 14.011], [0.463, 1.704, 22.663], [5.439, 5.252, 20.461], [7.326, 1.139, 19.854], [6.966, 1.711, 24.249], [3.297, 8.686, 20.541], [1.921, 9.641, 14.132], [0.415, 5.357, 20.545], [0.642, 1.359, 20.588], [8.445, 3.143, 19.493], [4.3, 3.464, 23.152], [3.028, 3.395, 18.747], [2.863, 6.962, 24.673], [5.714, 8.71, 22.665], [9.774, 1.534, 18.941], [9.552, 10.464, 23.146], [6.966, 5.212, 24.25], [3.186, 8.713, 22.858], [0.423, 3.464, 24.617], [4.301, 6.964, 23.148], [5.673, 10.464, 24.621], [0.422, 10.463, 24.619], [9.596, 4.771, 18.812], [5.445, 1.653, 20.554], [2.01, 4.813, 19.652], [9.552, 6.963, 23.146], [5.376, 6.228, 17.404], [2.548, 0.027, 16.356], [0.339, 6.823, 14.768], [3.759, 9.09, 18.683], [4.662, 4.697, 18.595], [7.648, 8.792, 16.012], [1.714, 7.355, 20.508], [3.801, 7.098, 17.121], [6.942, 3.847, 20.486], [1.836, 3.076, 14.368], [6.971, 9.733, 17.62], [9.092, 9.022, 19.013], [9.292, 1.264, 14.928], [4.397, 3.443, 20.962], [8.369, 0.086, 18.569], [7.594, 4.775, 14.343], [1.825, 8.048, 15.546], [5.65, 2.837, 16.997], [1.326, 3.311, 17.506], [3.882, 9.756, 13.989], [7.732, 3.0, 14.759], [7.466, 2.933, 17.719], [5.776, 4.638, 16.262], [2.531, 8.822, 17.269], [10.007, 3.402, 20.96], [0.612, 8.141, 13.528], [6.261, 6.512, 19.008]]}, "structure_after_r2SCAN": {"cell_angstrom": [10.5, 10.5, 30.0], "elements": "O O O O Si O O Si O O O Si O O Si O O Si O O O O O O O O O O Si O Si O Si O O Si O Si O O O O Si O Si O O Si O O Si Si Si O O Si O O O O O Si Si O Si Si O Si Si Si O O O O O O O O O O O Hf Hf O Hf Hf O O O O O O O O O O O O O Hf O Hf O Hf O O O Hf O O O O Hf O O O O O Hf O Hf O Hf Hf Hf Hf Hf Hf Hf Hf O O O Hf Hf O O Hf O O O Hf O Hf Nb O Nb O O Nb O O O O O O Te O Nb Te O Nb O O O O O Nb O O O", "tags": "101111010100111100110011010010011000100010010101010101110000000101001001112111112221212111222121222222121211122211112212112111112122122222221112111111111111111111111111111", "positions_angstrom": [[0.907, 1.875, 9.988], [8.316, 8.392, 5.503], [5.058, 3.944, 11.767], [1.292, 10.318, 12.342], [1.433, 3.695, 12.992], [8.441, 4.712, 12.576], [6.318, 6.711, 5.325], [4.021, 2.646, 11.726], [1.421, 1.264, 5.579], [6.651, 0.538, 10.213], [6.534, 1.057, 6.004], [5.37, 5.598, 6.016], [4.595, 9.442, 10.45], [4.348, 5.024, 9.555], [8.783, 8.558, 11.366], [0.125, 3.062, 12.247], [9.181, 1.003, 5.645], [1.27, 0.757, 8.876], [8.301, 9.844, 12.172], [8.937, 1.491, 11.085], [0.269, 9.429, 5.78], [5.67, 9.144, 5.812], [8.223, 7.288, 12.216], [3.41, 7.47, 9.157], [2.613, 5.385, 7.62], [6.733, 5.572, 10.761], [7.86, 4.992, 8.181], [8.038, 2.604, 7.362], [5.151, 5.328, 10.919], [3.978, 0.631, 5.78], [2.709, 4.539, 6.236], [9.211, 6.032, 10.256], [3.823, 8.017, 10.633], [3.137, 3.019, 6.533], [5.168, 0.045, 8.077], [8.206, 8.943, 8.404], [1.465, 9.875, 9.659], [0.126, 0.5, 6.162], [1.202, 4.577, 5.643], [2.591, 0.856, 7.949], [2.602, 3.482, 11.864], [9.595, 8.329, 7.825], [6.825, 8.054, 6.086], [4.608, 6.805, 11.419], [2.78, 1.459, 6.448], [4.279, 1.64, 10.388], [8.992, 4.563, 5.841], [8.138, 5.864, 11.458], [10.44, 6.802, 5.851], [6.732, 1.176, 12.732], [10.389, 5.257, 6.324], [1.229, 9.268, 11.137], [3.793, 6.082, 8.46], [10.334, 8.48, 11.037], [9.472, 3.594, 9.837], [7.619, 0.68, 11.511], [3.939, 5.173, 5.348], [8.042, 10.459, 7.838], [7.034, 8.044, 7.715], [0.086, 0.824, 7.775], [4.993, 6.322, 7.417], [9.786, 8.22, 6.21], [7.77, 4.099, 6.831], [8.018, 8.691, 9.953], [9.235, 4.966, 9.05], [5.112, 0.331, 9.727], [6.305, 4.276, 6.173], [5.329, 0.082, 6.454], [10.146, 2.506, 10.798], [7.97, 1.132, 6.726], [10.423, 5.112, 7.958], [2.451, 8.23, 11.447], [6.774, 9.368, 14.555], [9.564, 6.683, 20.88], [5.546, 6.692, 24.511], [4.263, 6.682, 20.919], [8.801, 0.015, 16.359], [6.656, 7.008, 16.241], [9.575, 10.168, 20.917], [4.907, 1.856, 18.573], [8.308, 1.441, 22.749], [1.588, 8.438, 24.138], [4.174, 10.189, 23.038], [2.186, 1.63, 19.637], [9.422, 3.191, 23.038], [10.254, 4.256, 16.882], [5.586, 4.936, 22.555], [4.336, 10.227, 20.913], [4.176, 1.756, 13.049], [1.098, 8.499, 18.188], [7.988, 6.687, 24.564], [2.736, 10.189, 24.562], [3.059, 4.939, 22.75], [5.658, 1.234, 15.689], [0.295, 6.691, 24.51], [0.583, 0.344, 14.893], [5.546, 3.188, 24.513], [0.338, 8.437, 22.552], [2.736, 3.188, 24.565], [1.588, 4.938, 24.137], [7.987, 10.188, 24.562], [6.84, 8.438, 24.139], [3.568, 2.636, 16.668], [1.588, 1.437, 24.138], [10.124, 2.41, 15.857], [0.336, 4.939, 22.551], [1.571, 9.765, 20.552], [1.837, 1.829, 15.946], [9.253, 7.78, 15.391], [3.059, 1.44, 22.749], [8.31, 8.438, 22.748], [8.308, 4.94, 22.748], [0.037, 8.395, 20.276], [1.04, 5.198, 13.566], [9.192, 5.112, 15.227], [0.831, 5.764, 16.438], [7.987, 3.19, 24.565], [5.586, 1.431, 22.556], [5.328, 0.391, 13.915], [0.336, 1.43, 22.554], [5.361, 5.008, 20.363], [7.238, 0.879, 19.796], [6.839, 1.437, 24.14], [3.182, 8.42, 20.437], [1.901, 9.445, 14.057], [0.322, 5.124, 20.449], [0.534, 1.095, 20.483], [8.36, 2.91, 19.402], [4.173, 3.19, 23.042], [2.971, 3.145, 18.713], [2.736, 6.688, 24.563], [5.587, 8.437, 22.555], [9.689, 1.302, 18.821], [9.424, 10.19, 23.036], [6.839, 4.939, 24.14], [3.059, 8.439, 22.748], [0.296, 3.191, 24.507], [4.174, 6.691, 23.039], [5.546, 10.19, 24.511], [0.295, 10.189, 24.51], [9.524, 4.53, 18.721], [5.349, 1.38, 20.456], [1.932, 4.534, 19.624], [9.424, 6.69, 23.036], [5.375, 6.004, 17.337], [2.561, -0.177, 16.27], [0.343, 6.647, 14.737], [3.762, 8.825, 18.617], [4.556, 4.511, 18.513], [7.628, 8.596, 15.926], [1.578, 7.062, 20.402], [3.836, 6.905, 16.975], [6.848, 3.578, 20.4], [1.844, 2.846, 14.31], [6.922, 9.534, 17.533], [9.088, 8.76, 18.797], [9.283, 1.076, 14.849], [4.288, 3.173, 20.843], [8.302, -0.15, 18.524], [7.58, 4.633, 14.311], [1.837, 7.84, 15.46], [5.582, 2.594, 16.906], [1.288, 3.088, 17.445], [3.844, 9.591, 13.849], [7.721, 2.86, 14.68], [7.389, 2.66, 17.64], [5.743, 4.407, 16.21], [2.556, 8.603, 17.178], [9.898, 3.126, 20.865], [0.608, 7.928, 13.455], [6.246, 6.246, 18.965]]}, "run_times": ["melt and quench of 2 cells with the learned potential PET-MAD, 64 runs (171 atoms): 3,088 to 7,959 s each on 4 vCPUs (AMD EPYC, Intel Xeon).", "r²SCAN relaxation, 128 runs (171 atoms): 127 to 1,144 s each on 16 vCPUs (AMD EPYC, Intel Xeon).", "HSE06 single point, 4 runs (171 atoms): 452 to 833 s each on 16 vCPUs (AMD EPYC, Intel Xeon)."]}